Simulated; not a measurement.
{"material": "Hf0.5Zr0.5O2 with Ti on 25% of the cation sites, stress-free", "series": ["Hf0.5Zr0.5O2 with n Ti on cation sites, in a cell of 32 formula units, stress-free: the number n changes", "Hf0.5Zr0.5O2 with 8 X on cation sites, in a cell of 32 formula units, stress-free: the element X changes", "Fluorite oxides with 8 Ti on cation sites, in a cell of 32 formula units, stress-free: the host changes"], "method": "Plane-wave PAW DFT in our DFT code, with static nuclei, in a neutral periodic cell of 32 formula units, Hf12Zr12Ti8O64. Structures were searched with the learned potential PET-MAD, which also proposed the steps, and relaxed on r²SCAN+rVV10's forces at the k-point (¼, ¼, ¼). Values in r²SCAN, PBEsol and LDA are each relaxed again in that functional, on its own lattice, and HSE06's are single points on the r²SCAN+rVV10 structures. Energies, gaps and charges are taken on four k-points that include Γ, after a search for lower electronic states, which also tries spin in the main method, and in the others if the gap is narrow. A gap is between the last filled and the first empty level there, a defect's included. The smooth cutoff is centred at 570 eV, or 510 eV in HSE06. The cell's edges are free and its angles held. The polar phase's long axis is a, its polar and spacer layers alternate along b, and its polar axis is c. Space groups are those of the pure oxides. The starting state was tested for a plateau by relaxing its atoms further, towards 0.001 eV/Å, and then its cell if they moved, and any fall of over 0.5 meV per formula unit was kept. The reversed states and any minimum on a route weren't tested so. The cations are in one fixed quasi-random arrangement. Coordinations are Hoppe's effective ones, with their weighted bond lengths. The dopants' and vacancies' sites aren't searched again in the reversed state, so it can differ in energy. Uniform reversal is a climbing elastic band on which the rows of anions along c are held in step, as is the ions' net shift along a and b. The atoms are otherwise free. A barrier is its top over the starting state. That top wasn't tested for a second unstable direction, so a lower way may lie beside it. The polarisation is half the charge that a reversal moves along c, by Berry phases. Those phases, and the images' and the reversed state's energies, are at (¼, ¼, ¼). The steepest slope is the field along c at which the band's own path would run downhill throughout. Nothing is relaxed in a field, so it only estimates the intrinsic coercive field. Real films switch by nuclei and moving walls, at lower fields. The free path holds no atoms, and its barrier depends on the cell's size. It was searched with PET-MAD, on which its way between the saddles rests. The other methods have only the saddle that is highest in the main one.", "known_errors": ["The checks against measurements give mean differences, for r²SCAN+rVV10 unless another method is named. Our marks were set beforehand. A value's is in brackets, and changes between compositions or stresses have to be within 50% of their size, with 80% going the right way.", "The polarisation by the tetragonal route, against spontaneous ones inferred from Y-doped HfO2 films: 12% off on 3 values (mark 20%). This met our marks.", "That polarisation, against √3 times the remanent one of (111) HfO2 films with Ce, Y or Zr: 2.1 times as large on 5 values (mark 20%); the changes are 46% off; 2 of 2 go the right way. This missed our marks. A remanent value counts only the part of a film that is polar and switches.", "The steepest slope of a uniform reversal's energy against its polarisation, on the route where it's least, against the coercive fields along c of (111) HfO2 films with Ce, Y or Zr: 7.7 times as large on 5 values (mark 50%). This missed our marks. Films switch by nuclei and moving walls.", "Barriers have no measured values. Other dopants weren't checked, nor the effects of vacancies or strain.", "VASP's r²SCAN+rVV10 differs by 4% on 22 barriers (of 74 meV per formula unit on average).", "In undoped crystals, on 24 barriers (of 106 meV per formula unit on average), the differences from the RPA are 5% for r²SCAN+rVV10, 7% for r²SCAN, 5% for PBEsol, 9% for LDA and 12% for HSE06.", "The free path is searched twice, the second time harder, and the lower sound one is kept. ", "Our DFT code warns that the Berry phases' mesh is coarse, but 2×2×4 k-points changed 15 polarisations by 0.3% at most.", "Another quasi-random arrangement of the dopants changed 48 uniform barriers by 11% on average, and 37 meV per formula unit at most."], "doubts": ["Some of these results are doubtful; see the notes after them."], "starting_state": {"r²SCAN+rVV10": {"a_b_c_A": [5.222, 4.955, 5.003], "volume_per_cation_site_A3": 32.36, "by_element": {"Ti": {"coordination": 5.9, "bond_A": 2.008, "bader_charge_e": 2.35}, "Hf": {"coordination": 6.7, "bond_A": 2.12, "bader_charge_e": 2.73}, "Zr": {"bond_A": 2.132, "bader_charge_e": 2.69}, "O": {"coordination": 3.2, "bond_A": 2.091, "bader_charge_e": -1.31}}, "mean_anion_shifts_from_fluorite_A": {"tetragonal_along_a": 0.38, "polar_along_c": 0.263, "antipolar_along_c": 0.275}}, "gap_eV": {"r²SCAN+rVV10": 3.11, "HSE06": 4.34}}, "uniform_reversal": {"by the tetragonal structure": {"motion": "The threefold oxygens go back through their fluorite sites, and the same layers end polar.", "barrier_meV_per_formula_unit": {"r²SCAN+rVV10": 38.5, "HSE06": 26.3}, "HSE06_along_the_band": {"about": "The r²SCAN+rVV10 top is image 4, where the start is 0. HSE06 was run on each inner image whose r²SCAN+rVV10 energy over the start is positive and exceeds 80% of HSE06's at that top, and its highest counts as its top. Its own path wasn't relaxed.", "energy_by_image_meV_per_formula_unit": {"3": 19.9, "4": 26.3, "5": 20.6, "6": 11.5}}, "polarisation_uC_per_cm2": {"r²SCAN+rVV10": 45.4, "PBEsol": 48.7, "LDA": 58.7}, "steepest_slope_as_a_field_there_and_back_MV_per_cm": {"r²SCAN+rVV10": [11.4, 8.6], "PBEsol": [10.5, 6.2], "LDA": [13.7, 10.1]}, "reversed_state's_energy_meV_per_formula_unit": {"r²SCAN+rVV10": -10.1, "PBEsol": -7.9, "LDA": -7.4}, "r²SCAN+rVV10": {"tetragonal_minimum": "none, so the band may pass by other structures", "anions'_mean_travel_against_the_cations_A": 0.473, "effective_charge_of_an_anion_over_that_travel_e": -1.94, "images": {"charge_switched_uC_per_cm2": [0.0, 9.3, 16.7, 23.3, 29.8, 37.7, 44.5, 47.9, 53.1, 62.2, 71.0, 80.8, 90.7], "energy_meV_per_formula_unit": [0.0, 5.1, 18.1, 32.6, 38.6, 32.2, 22.5, 16.5, 13.1, 8.9, 1.4, -6.3, -10.1], "largest_force_left_eV_per_A": 0.04}}, "top": {"r²SCAN+rVV10": {"a_b_c_A": [5.25, 5.008, 4.997], "volume_per_cation_site_A3": 32.85, "by_element": {"Ti": {"coordination": 4.8, "bond_A": 1.937, "bader_charge_e": 2.35}, "Hf": {"coordination": 6.0, "bond_A": 2.103, "bader_charge_e": 2.73}, "Zr": {"coordination": 6.2, "bond_A": 2.124, "bader_charge_e": 2.69}, "O": {"coordination": 2.8, "bond_A": 2.06, "bader_charge_e": -1.31}}, "mean_anion_shifts_from_fluorite_A": {"tetragonal_along_a": 0.369, "polar_along_c": 0.103, "antipolar_along_c": 0.111}}, "gap_eV": {"r²SCAN+rVV10": 3.31, "HSE06": 4.56}}}, "with the layers changing roles": {"motion": "The spacer layers turn polar as the polar ones turn into spacers. Halfway is the Pbcn structure, or the tetragonal one where the antipolar shift vanishes.", "barrier_meV_per_formula_unit": {"r²SCAN+rVV10": 16.9, "PBEsol": 22.6}, "HSE06_along_the_band": {"about": "The r²SCAN+rVV10 top is image 3, where the start is 0. HSE06 was run on each inner image whose r²SCAN+rVV10 energy over the start is positive and exceeds 80% of HSE06's at that top, and its highest counts as its top. Its own path wasn't relaxed.", "energy_by_image_meV_per_formula_unit": {"1": -6.8, "2": -11.5, "3": -22.4, "4": -33.2, "5": -48.5, "6": -59.1, "7": -60.0, "8": -51.4, "9": -40.8, "10": -35.2}}, "polarisation_uC_per_cm2": {"r²SCAN+rVV10": 44.8, "PBEsol": 46.7, "LDA": 58.4}, "steepest_slope_as_a_field_there_and_back_MV_per_cm": {"r²SCAN+rVV10": [3.8, 6.8], "PBEsol": [4.6, 7.5]}, "reversed_state's_energy_meV_per_formula_unit": {"r²SCAN+rVV10": -12.9, "PBEsol": -9.8, "LDA": -1.9}, "no_field": "In LDA the band takes another way, or is too irregular for one.", "antipolar_shift_near_halfway_A": {"r²SCAN+rVV10": 0.37, "PBEsol": 0.36, "LDA": 0.37}, "r²SCAN+rVV10": {"anions'_mean_travel_against_the_cations_A": 0.464, "effective_charge_of_an_anion_over_that_travel_e": -1.95, "images": {"charge_switched_uC_per_cm2": [0.0, 11.2, 22.0, 33.9, 40.7, 47.2, 51.6, 55.7, 60.2, 66.4, 73.6, 89.5], "energy_meV_per_formula_unit": [0.0, 5.0, 13.0, 17.1, 15.3, 8.4, 3.0, 2.5, 5.8, 8.3, 3.5, -7.0, -12.9], "largest_force_left_eV_per_A": 0.04}}, "top": {"r²SCAN+rVV10": {"a_b_c_A": [5.439, 4.941, 5.05], "volume_per_cation_site_A3": 33.93, "by_element": {"Ti": {"coordination": 5.3, "bond_A": 1.954, "bader_charge_e": 2.36}, "Hf": {"coordination": 5.8, "bond_A": 2.085, "bader_charge_e": 2.73}, "Zr": {"coordination": 5.9, "bond_A": 2.101, "bader_charge_e": 2.69}, "O": {"coordination": 2.8, "bond_A": 2.051, "bader_charge_e": -1.31}}, "mean_anion_shifts_from_fluorite_A": {"tetragonal_along_a": 0.486, "polar_along_c": 0.096, "antipolar_along_c": 0.305}}, "gap_eV": {"r²SCAN+rVV10": 3.48, "HSE06": 4.73}}}, "across the cation planes": {"motion": "The threefold oxygens go on through a plane of cations, by the Pbcm structure. That moves charge the opposite way to the other two routes.", "barrier_meV_per_formula_unit": {"r²SCAN+rVV10": 104.4, "PBEsol": 104.7, "LDA": 101.4, "HSE06": 132.0}, "polarisation_uC_per_cm2": {"r²SCAN+rVV10": 72.3, "PBEsol": 70.8, "LDA": 67.7}, "steepest_slope_as_a_field_there_and_back_MV_per_cm": {"r²SCAN+rVV10": [12.5, 12.5], "PBEsol": [13.1, 13.1], "LDA": [13.9, 13.7]}, "reversed_state's_energy_meV_per_formula_unit": {"r²SCAN+rVV10": -1.5, "PBEsol": -1.7, "LDA": -1.2}, "r²SCAN+rVV10": {"anions'_mean_travel_against_the_cations_A": 0.72, "effective_charge_of_an_anion_over_that_travel_e": -2.03, "images": {"charge_switched_uC_per_cm2": [0.0, 11.0, 24.1, 38.8, 55.0, 72.4, 90.1, 106.7, 121.4, 134.2, 144.6], "energy_meV_per_formula_unit": [0.0, 7.5, 33.9, 69.4, 94.6, 104.3, 93.8, 67.3, 31.6, 5.7, -1.5], "largest_force_left_eV_per_A": 0.03}}, "top": {"r²SCAN+rVV10": {"a_b_c_A": [5.2, 4.882, 4.976], "volume_per_cation_site_A3": 31.58, "by_element": {"Ti": {"coordination": 5.5, "bond_A": 1.978, "bader_charge_e": 2.34}, "Hf": {"coordination": 6.4, "bond_A": 2.117, "bader_charge_e": 2.72}, "Zr": {"coordination": 6.3, "bond_A": 2.126, "bader_charge_e": 2.67}, "O": {"coordination": 3.0, "bond_A": 2.067, "bader_charge_e": -1.3}}, "mean_anion_shifts_from_fluorite_A": {"tetragonal_along_a": 0.356, "polar_along_c": 0.62, "antipolar_along_c": 0.62}}, "gap_eV": {"r²SCAN+rVV10": 3.13, "HSE06": 4.3}}}}, "easiest_uniform_route": {"r²SCAN+rVV10": "with the layers changing roles", "PBEsol": "with the layers changing roles"}, "lowest_free_path_found": {"search": "PET-MAD relaxed 14 paths, towards 3 reversed states. The one that was kept, by its r²SCAN+rVV10 top, began as the route with the layers changing roles, taken as a moving front. It has 2 high summits in PET-MAD, of which r²SCAN+rVV10 refined 1.", "barrier_meV_per_formula_unit": {"r²SCAN+rVV10": 9.4, "PBEsol": 15.3}, "r²SCAN+rVV10": {"barrier_eV_per_cell": 0.3, "barrier_over_the_lowest_uniform_one": 0.56, "rows_of_oxygen_at_the_top": {"under a fifth of the way": 1, "on their way": 15, "over four fifths of the way": 0}}, "top": {"r²SCAN+rVV10": {"a_b_c_A": [5.453, 4.936, 5.058], "volume_per_cation_site_A3": 34.03, "by_element": {"Ti": {"coordination": 5.4, "bond_A": 1.952, "bader_charge_e": 2.37}, "Hf": {"coordination": 5.7, "bond_A": 2.079, "bader_charge_e": 2.73}, "Zr": {"coordination": 5.9, "bond_A": 2.104, "bader_charge_e": 2.69}, "O": {"coordination": 2.8, "bond_A": 2.049, "bader_charge_e": -1.31}}, "mean_anion_shifts_from_fluorite_A": {"tetragonal_along_a": 0.494, "polar_along_c": 0.083, "antipolar_along_c": 0.306}}, "gap_eV": {"r²SCAN+rVV10": 3.52, "HSE06": 4.77}}}, "changes": {"from": "Hf0.5Zr0.5O2, stress-free", "the barrier to uniform reversal by the tetragonal structure, in meV per formula unit": {"r²SCAN+rVV10": -23.7, "HSE06": -33.1, "methods_agree_on_the_sign": "yes among these, but the polar phase isn't kept in r²SCAN"}, "the barrier to uniform reversal with the layers changing roles, in meV per formula unit": {"methods_agree_on_the_sign": "yes among these, but the polar phase isn't kept in r²SCAN, and there is no value in LDA"}, "the barrier to uniform reversal across the cation planes, in meV per formula unit": {"r²SCAN+rVV10": -43.8, "PBEsol": -47.7, "LDA": -46.9, "HSE06": -49.5, "methods_agree_on_the_sign": "yes among these, but the polar phase isn't kept in r²SCAN"}, "the barrier on the lowest free path found, in meV per formula unit": {"r²SCAN+rVV10": -47.4, "PBEsol": -41.0, "methods_agree_on_the_sign": "yes among these, but the polar phase isn't kept in r²SCAN, and there is no value in LDA", "note": "The two paths lead to different reversed states, by different routes, which the methods can rank differently."}, "the polarisation that reverses by the tetragonal structure, in μC/cm²": {"r²SCAN+rVV10": -8.4, "PBEsol": -5.8, "LDA": 2.0, "methods_agree_on_the_sign": "no among these, but the polar phase isn't kept in r²SCAN"}, "the polarisation that reverses across the cation planes, in μC/cm²": {"r²SCAN+rVV10": 5.0, "PBEsol": 3.8, "LDA": 1.0, "methods_agree_on_the_sign": "yes among these, but the polar phase isn't kept in r²SCAN"}}, "r²SCAN+rVV10_structure_at_the_top_with_the_layers_changing_roles": {"cell_A": [[10.879, 0.0, 0.0], [0.0, 9.882, 0.0], [0.0, 0.0, 10.099]], "fractional_positions": {"Ti": "0.0294 0.9976 0.0100; 0.2205 0.5049 0.2671; 0.4814 0.2685 0.2725; 0.5361 0.4995 0.5247; 0.4709 0.7478 0.7553; 0.7257 0.4998 0.2694; 0.7262 0.5059 0.7646; 0.7776 0.7426 0.0197", "Hf": "0.0155 0.0110 0.5047; 0.9708 0.2451 0.7631; 0.0193 0.5039 0.5098; 0.9813 0.7493 0.2576; 0.2691 0.2441 0.5062; 0.2708 0.7443 0.5038; 0.4755 0.2373 0.7600; 0.5278 0.5105 0.0000; 0.4821 0.7385 0.2651; 0.7129 0.9942 0.7720; 0.7719 0.2522 0.0141; 0.7671 0.2451 0.5125", "Zr": "0.9840 0.2456 0.2577; 0.0279 0.5068 0.0077; 0.9727 0.7550 0.7615; 0.2367 0.0067 0.2566; 0.2277 0.0056 0.7566; 0.2782 0.2600 0.0235; 0.2307 0.5007 0.7538; 0.2740 0.7429 0.0008; 0.5100 0.9939 0.0298; 0.5179 0.0131 0.4972; 0.7375 0.0059 0.2547; 0.7653 0.7427 0.5055", "O": "0.1575 0.1320 0.1170; 0.1056 0.1380 0.3709; 0.1476 0.1361 0.6191; 0.0721 0.1129 0.8678; 0.0780 0.3989 0.1763; 0.1799 0.4015 0.4233; 0.0668 0.3976 0.6775; 0.1771 0.3942 0.9206; 0.1716 0.6217 0.1211; 0.0912 0.6270 0.3638; 0.1611 0.6222 0.6097; 0.0982 0.6386 0.8674; 0.0779 0.8980 0.1696; 0.1735 0.8972 0.4199; 0.0682 0.8987 0.6673; 0.1744 0.9009 0.9279; 0.4175 0.1461 0.1285; 0.3575 0.1245 0.3699; 0.3932 0.1077 0.6226; 0.3291 0.1322 0.8716; 0.3246 0.3722 0.1970; 0.4393 0.3626 0.4343; 0.3224 0.3463 0.6738; 0.4307 0.3569 0.9255; 0.4232 0.6364 0.1057; 0.3316 0.6257 0.3481; 0.4217 0.6210 0.6051; 0.3474 0.6171 0.8618; 0.3403 0.8740 0.1543; 0.4204 0.8561 0.4214; 0.3153 0.8399 0.6790; 0.4278 0.8536 0.9081; 0.6631 0.1196 0.1092; 0.6003 0.1520 0.3654; 0.6433 0.1302 0.6266; 0.5716 0.1052 0.8711; 0.5715 0.3917 0.1765; 0.6813 0.4033 0.4213; 0.5710 0.3928 0.6708; 0.6768 0.3972 0.9156; 0.6728 0.6230 0.1191; 0.5964 0.6308 0.3815; 0.6722 0.6058 0.6181; 0.5834 0.6289 0.8485; 0.5768 0.8956 0.1914; 0.6755 0.9073 0.4291; 0.5632 0.8790 0.6720; 0.6808 0.8768 0.9410; 0.9104 0.1167 0.1142; 0.8529 0.1175 0.3740; 0.8993 0.1258 0.6182; 0.8189 0.1362 0.8587; 0.8194 0.3656 0.1864; 0.9280 0.3474 0.4318; 0.8147 0.3673 0.6804; 0.9284 0.3518 0.9351; 0.9199 0.6367 0.1053; 0.8397 0.6127 0.3572; 0.9131 0.6338 0.6117; 0.8309 0.6251 0.8680; 0.8208 0.8461 0.1734; 0.9213 0.8551 0.4201; 0.8145 0.8563 0.6753; 0.9267 0.8701 0.9326"}}, "notes_on_the_results": {"doubts": ["In r²SCAN, the polar phase relaxed to a structure nearer to the Pbcn phase. It ended 0.10 Å rms from the pure Pbcn phase, with 0 atoms over 0.7 Å from its sites, and 1% of the way to the monoclinic phase.", "On the route with the layers changing roles none of HSE06's inner points lies above the start, so it's given no barrier.", "In LDA the band with the layers changing roles settled on another way than in r²SCAN+rVV10, so its top (65.7 meV per formula unit) isn't counted as this route's barrier.", "In LDA no saddle was found near the free path's top, so it has no value there.", "The structure found as the free path's top lies no higher than an end of its path in HSE06 (-32.1 meV per formula unit), so it's no top there, and isn't given as a barrier.", "The free path's top lies at -0.34 eV a cell in PET-MAD and 0.31 in r²SCAN+rVV10, where an atom has moved 0.05 Å from the path. So the search is a poor guide here, and it wasn't tested that this saddle still joins the two states."]}, "run_times": ["tighter r²SCAN+rVV10 relaxations of the phases in our DFT code, 14 runs (96 atoms): 50 to 280 s each on 8 vCPUs (AMD EPYC, Intel Xeon).", "one route's r²SCAN+rVV10 relaxations and elastic bands in our DFT code, with starts and steps from PET-MAD, 3 runs (96 atoms): 1,511 to 2,598 s each on 8 vCPUs (Intel Xeon).", "a search for paths with PET-MAD, and its r²SCAN+rVV10 saddles in our DFT code, 2 runs (96 atoms): 959 to 2,599 s each on 16 vCPUs (Intel Xeon).", "r²SCAN+rVV10 single points in our DFT code, with a search for lower electronic states and Bader charges (96 atoms): 682 s on 16 vCPUs (AMD EPYC 9R45).", "the phases, bands and saddle relaxed again in r²SCAN, in our DFT code, with steps from PET-MAD (96 atoms): 921 s on 8 vCPUs (Intel Xeon).", "tighter r²SCAN relaxations of the phases in our DFT code (96 atoms): 466 s on 8 vCPUs (Intel Xeon).", "r²SCAN single points in our DFT code, with a search for lower electronic states (96 atoms): 174 s on 16 vCPUs (Intel Xeon 6975P-C).", "the phases, bands and saddle relaxed again in PBEsol, in our DFT code, with steps from PET-MAD (96 atoms): 2,868 s on 8 vCPUs (Intel Xeon).", "tighter PBEsol relaxations of the phases in our DFT code (96 atoms): 464 s on 8 vCPUs (Intel Xeon).", "PBEsol single points in our DFT code, with a search for lower electronic states (96 atoms): 166 s on 16 vCPUs (Intel Xeon).", "the phases, bands and saddle relaxed again in LDA, in our DFT code, with steps from PET-MAD (96 atoms): 1,478 s on 8 vCPUs (AMD EPYC).", "tighter LDA relaxations of the phases in our DFT code (96 atoms): 311 s on 8 vCPUs (Intel Xeon).", "LDA single points in our DFT code, with a search for lower electronic states (96 atoms): 81 s on 16 vCPUs (AMD EPYC).", "HSE06 single points in our DFT code, with a search for lower electronic states, 3 runs (96 atoms): 39 to 80 s each on one H100.", "r²SCAN+rVV10 single points in our DFT code, with a search for lower electronic states and Berry phases (96 atoms): 2,519 s on 16 vCPUs (Intel Xeon).", "PBEsol single points in our DFT code, with a search for lower electronic states and Berry phases (96 atoms): 375 s on 16 vCPUs (Intel Xeon).", "LDA single points in our DFT code, with a search for lower electronic states and Berry phases (96 atoms): 234 s on 16 vCPUs (AMD EPYC).", "r²SCAN+rVV10 single points in our DFT code, with a search for lower electronic states, 2 runs (96 atoms): 372 to 384 s each on 16 vCPUs (AMD EPYC, Intel Xeon)."]}